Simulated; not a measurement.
{"formula": "Mg14AlBi", "space_group": "Amm2", "property": "electric field gradients and quadrupole couplings", "method": {"name": "r²SCAN", "program": "dft", "known_error": "In our tests on 74 crystals, 83 quadrupole couplings of various elements lay typically 10% from the measured ones, and within 25% four times in five, though small ones can be far off."}, "notes": ["The gradients are for atoms at rest. Vzz is the tensor's principal value of largest size. A coupling is the size of eQVzz/h, for the isotope's tabulated quadrupole moment Q (Stone, IAEA, INDC(NDS)-0833, 2021, and for Bi arXiv:2503.19488). A site's number counts its element's sites in the structure's order. The gradients are calculated with harder PAW data than usual, which can change the gradients at elements other than Bi by about a tenth.", "Spin–orbit coupling is left out, which can move the gradients at and beside Bi. In our tests it moved some heavy elements' by next to nothing, and Bi's in Bi₂Se₃ by over half."], "caution": "Some of these results are doubtful; see the notes after them.", "values": {"sites": {"Mg1": {"Vzz_1e21_V_per_m2": null}, "Mg2": {"Vzz_1e21_V_per_m2": 0.11, "asymmetry": 0.25, "isotope": "25Mg", "quadrupole_coupling_size_MHz": 0.539, "highest_NQR_line_MHz": 0.16}, "Mg3": {"Vzz_1e21_V_per_m2": 0.49, "asymmetry": 0.37, "isotope": "25Mg", "quadrupole_coupling_size_MHz": 2.37, "highest_NQR_line_MHz": 0.693}, "Mg4": {"Vzz_1e21_V_per_m2": 0.18, "asymmetry": 0.28, "isotope": "25Mg", "quadrupole_coupling_size_MHz": 0.852, "highest_NQR_line_MHz": 0.252}, "Mg5": {"Vzz_1e21_V_per_m2": 0.24, "asymmetry": 0.56, "isotope": "25Mg", "quadrupole_coupling_size_MHz": 1.16, "highest_NQR_line_MHz": 0.329}, "Mg6": {"Vzz_1e21_V_per_m2": 0.74, "asymmetry": 0.64, "isotope": "25Mg", "quadrupole_coupling_size_MHz": 3.55, "highest_NQR_line_MHz": 0.996}, "Mg7": {"Vzz_1e21_V_per_m2": 0.41, "asymmetry": 0.97, "isotope": "25Mg", "quadrupole_coupling_size_MHz": 1.98, "highest_NQR_line_MHz": 0.525}, "Al": {"Vzz_1e21_V_per_m2": 1.9, "asymmetry": 0.0, "isotope": "27Al", "quadrupole_coupling_size_MHz": 6.74, "highest_NQR_line_MHz": 2.02}, "Bi": {"Vzz_1e21_V_per_m2": -11.4, "asymmetry": 0.46, "Vzz_axis": "along c", "isotope": "209Bi", "quadrupole_coupling_size_MHz": 117, "highest_NQR_line_MHz": 19.1}}}, "structure": {"cell": {"a": 10.32, "b": 6.408, "c": 10.962}, "sites": [["Mg", "2a", 0, 0, 0], ["Mg", "2a", 0, 0, 0.4991], ["Mg", "4c", 0.245, 0, 0.6699], ["Mg", "4c", 0.2535, 0, 0.167], ["Mg", "4d", 0, 0.2487, 0.2505], ["Mg", "4e", 0.5, 0.2494, 0.7514], ["Mg", "8f", 0.2512, 0.2443, 0.9177], ["Al", "2b", 0.5, 0, 0.0042], ["Bi", "2b", 0.5, 0, 0.5035]], "relaxed_in": "r²SCAN", "starting_structure": "a calculated one from the Alexandria database"}, "ground_state": {"method": "r²SCAN", "program": "dft", "energy_above_hull_meV_per_atom": 60, "magnetic_order": "none"}, "notes_on_the_results": {"notes": ["In 10²¹ V/m², Vzz comes out as +0.09 (asymmetry 0.92) at Mg1. That isn't given as a value, since it changes much with the k-points.", "At Bi, a coarser mesh of k-points changes the gradient by 5%.", "By Löwdin's projections, Bi's p orbital along the axis of Vzz holds 1.55 electrons, and the two across it 1.40 each on average. These counts move charge from anions to cations, so they compare only between sites with like neighbours, and to about 0.03 electron. In our tests an imbalance of under 0.2 electron followed the gradient poorly.", "At Mg2, Mg3, Mg4, Mg5, Mg6, Mg7 and Al, a coarser mesh of k-points may change the gradient by up to a quarter, or by 0.04 × 10²¹ V/m² where it is small.", "Where the asymmetry is near 1, Vzz's sign and axis say little.", "The remaining notes are on the crystal's structure and ground state.", "Another structure of this formula, one from the Materials Project in space group P-6m2, lies 14 meV per atom below the crystal."]}, "run_times": {"this_property": ["r²SCAN single point with electric field gradients, 2 runs (16 atoms, 800 eV cutoff): 39 s (256 k-points) and 81 s (600 k-points) on 16 vCPUs (AMD EPYC).", "r²SCAN single point (16 atoms, 576 k-points): 41 s on 16 vCPUs (AMD EPYC).", "Together these used 43 vCPU-minutes."]}}